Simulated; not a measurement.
{"formula": "Rb2DyYS4", "space_group": "P2/m", "property": "effective masses", "method": {"name": "r²SCAN+rVV10 without spin–orbit coupling or phonons, as the bare bands' conductivity masses, averaged over each edge's carriers at 300 K", "program": "Our DFT code and BoltzTraP2 26.3.1", "known_error": "We have no test with 4f electrons in the core, and in our tests against HSE06 with spin–orbit coupling, r²SCAN's mean masses were 8% off for the electrons of 12 semiconductors and 13% off for the holes of nine, which were mostly too light."}, "notes": ["A carrier's mass is the harmonic mean over directions.", "The distance to the next band is the least at one k-point, among the states within 0.1 eV of the edge.", "Real 4f levels, which are left out, can lie within the gap, and then take the place of a band edge.", "Spin–orbit coupling splits a degenerate valence top, and can make the holes' density-of-states mass lighter.", "Coordinates of k are in the reciprocal axes of the conventional cell.", "The remaining notes are on the crystal's structure and ground state.", "Dy is calculated as trivalent, with its 4f electrons held in the core, so their moment and levels are left out. Its PAW file is pslibrary's, regenerated with an added f projector that was set by agreement with VASP.", "The gap in r²SCAN+rVV10 is usually too narrow, but the 4f levels that are left out, above all Pr's and Tb's, can really lie inside a wide gap, and make the real one narrower still."], "values": {"electron_mass_mₑ": 0.56, "electron_masses_by_direction_mₑ": {"at 5° from the normal to the ab plane": 0.69, "across that direction": 0.51}, "electron_density_of_states_mass_mₑ": 1.2, "effective_density_of_conduction_states_at_300_K_per_cm3": 3.4e+19, "conduction_bottom_at": "zone-boundary point k = (0.5, 0.5, −0.5)", "distance_to_the_next_conduction_band_eV": 0.01, "hole_mass_mₑ": 0.89, "hole_masses_by_direction_mₑ": {"along b": 0.64, "along a": 0.64, "normal to the ab plane": 4.4}, "hole_density_of_states_mass_mₑ": 1.8, "effective_density_of_valence_states_at_300_K_per_cm3": 6e+19, "valence_top_at": "Γ", "distance_to_the_next_valence_band_eV": 0.0}, "structure": {"cell": {"a": 7, "b": 4.041, "c": 7.959, "beta": 107.05}, "sites": [["Rb", "1a", 0, 0, 0], ["Rb", "1e", 0.5, 0.5, 0], ["Dy", "1f", 0, 0.5, 0.5], ["Y", "1g", 0.5, 0, 0.5], ["S", "2m", 0.2308, 0, 0.6938], ["S", "2n", 0.2683, 0.5, 0.306]], "relaxed_in": "r²SCAN+rVV10", "starting_structure": "a calculated one from the Alexandria database"}, "ground_state": {"method": "r²SCAN+rVV10", "program": "our DFT code", "energy_above_hull_meV_per_atom": 0, "magnetic_order_without_4f_moments": "none"}, "notes_on_the_results": {"notes": ["The conduction band comes within 0.02 eV of its bottom at Γ too.", "Two bands meet at the valence top, to within 5 meV."]}, "run_times": {"this_property": ["Our DFT code, r²SCAN+rVV10 single point with band energies, 2 runs (8 atoms, 48 k-points): 6 s (bands at 74 k-points) and 9 s (bands at 44 k-points) on 4 vCPUs (AMD EPYC).", "Our DFT code, r²SCAN+rVV10 single point with band energies, 4 runs (8 atoms, 48 k-points): from 5 s (bands at 291 k-points) to 7 s (bands at 320 k-points) on 16 vCPUs, summing to 24 s.", "BoltzTraP2, band interpolation and Boltzmann transport (8 atoms, 6 bands, 631 irreducible k-points): 26 s on 4 vCPUs (AMD EPYC).", "Together these used 9.1 vCPU-minutes."]}}